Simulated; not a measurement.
{"formula": "Ba(ClO3)2·H2O", "space_group": "C2/c", "property": "relaxed structure and formation energy", "method": {"name": "r²SCAN", "program": "dft", "known_error": "On oxides and halides in our tests, it missed measured formation enthalpies by 0.07 eV per atom and volumes by 1% on average. Its competing phases and elements may have used any of our builds. Put on one zero, their energies agreed within 0.13 meV per atom in nine of ten, but about one magnetic run in fifty ended in another state."}, "notes": ["A learned potential took the relaxation's first steps, and DFT finished it. No distortion of lower symmetry was looked for, except any that an order of spins or orbitals brings, so the crystal may be unstable against one.", "The hull is built from a list of measured and predicted phases of these elements, in the same method. Most of those were relaxed by a learned potential and then loosely by DFT, which in a few left the potential's cell as it was.", "A label such as O1 counts that element's sites, in the structure's order.", "The formation energy is relative to bcc Ba, H₂ molecules, Cl₂ molecules and O₂ molecules.", "Our list of phases has no other structure of this formula, so none was compared.", "The gap in r²SCAN is typically 20 to 30% too narrow, by our tests."], "values": {"formation_energy_eV_per_atom": -0.921, "energy_above_hull_meV_per_atom": 97, "cohesive_energy_eV_per_atom": 3.35, "band_gap_eV": 5.81, "gap_is_direct": false, "least_direct_gap_eV": 5.83, "density_g_per_cm3": 3.25, "volume_Å3_per_atom": 13.73, "magnetic_order": "none", "dimensions_of_bonding": 3, "is_polar": false, "nearest_neighbours_Å": {"H–O": 0.97, "Cl–O": 1.49, "Ba–O": 2.7}, "neighbours": {"Ba": "11 O at 2.70 to 3.00 Å", "H": "1 O at 0.97 Å, facing 1 O at 1.92 Å (O–H···O 164°)", "Cl": "3 O (2 at 1.49 and 1 at 1.50 Å)", "O1": "2 H at 0.97 Å (108° apart) and 1 Ba at 2.70 Å", "O2": "1 Cl at 1.49 Å and 1 Ba at 2.93 Å", "O3 and O4": "1 Cl at 1.49 to 1.50 Å and 2 Ba at 2.79 to 3.00 Å"}, "lowest_mixture_of_other_formulas": [{"formula": "O2", "space_group": "C2/m", "share_of_atoms": 0.5, "formation_energy_eV_per_atom": -0.028, "structure_is_from": "the Materials Project"}, {"formula": "BaCl2·2H2O", "space_group": "P2_1/c", "share_of_atoms": 0.375, "formation_energy_eV_per_atom": -1.691, "structure_is_from": "the Materials Project"}, {"formula": "BaCl2", "space_group": "Fm-3m", "share_of_atoms": 0.125, "formation_energy_eV_per_atom": -2.951, "structure_is_from": "the Materials Project"}], "energy_above_that_mixture_meV_per_atom": 97}, "measured": ["Measured at an unlisted temperature: a = 12.555 Å, b = 7.832 Å, c = 8.916 Å and β = 131.48° (Sikka et al., Journal of Chemical Physics 48, 1883, 1968; COD 1542037). The relaxed volume is 0.3% larger. In the measured cell, the relaxed fractional coordinates put every atom within 0.04 Å of its measured place.", "Measured: density 3.18 g/cm³ (monoclinic, 298 K).", "Measured: density 3.18 g/cm³ (monoclinic).", "Measured: formation enthalpy -1066 kJ/mol for Ba(ClO3)2(H2O) (298.15 K).", "Measured: formation enthalpy -1066 kJ/mol for Ba(ClO3)2(H2O) (298 K).", "Measured: volume 13.44 Å³/atom (diffraction).", "Measured: volume 13.68 Å³/atom (diffraction)."], "structure": {"cell": {"a": 12.572, "b": 7.858, "c": 8.922, "beta": 131.6}, "sites": [["Ba", "4e", 0, 0.1441, 0.25], ["H", "8f", 0.0419, 0.2715, 0.8651], ["Cl", "8f", 0.1953, 0.4755, 0.6928], ["O", "4e", 0, 0.8008, 0.25], ["O", "8f", 0.1153, 0.3605, 0.1191], ["O", "8f", 0.1523, 0.0174, 0.6364], ["O", "8f", 0.191, 0.4106, 0.5306]], "relaxed_in": "r²SCAN", "before_relaxation": {"source": "a measured one from the Crystallography Open Database", "space_group": "C2/c", "cell": {"a": 12.555, "b": 7.832, "c": 8.916, "beta": 131.48}, "sites": [["Ba", "4e", 0, 0.1463, 0.25], ["H", "8f", 0.0434, 0.2697, 0.8626], ["Cl", "8f", 0.1969, 0.4758, 0.6958], ["O", "4e", 0, 0.7976, 0.25], ["O", "8f", 0.1164, 0.3619, 0.124], ["O", "8f", 0.1516, 0.0183, 0.6358], ["O", "8f", 0.1916, 0.4127, 0.5328]]}}, "notes_on_the_results": {"notes": ["Through its 11 O, Ba shares edges with 4 Ba and 2 Cl, and corners with 6 Cl. Through its 3 O, Cl shares an edge with 1 Ba, and corners with 3 Ba.", "The BaCl₂ in the mixture lies 4 meV per atom below its usual form, which is in space group Pnma (COD 1528836).", "The relaxed crystal is itself among the listed phases, one from the Materials Project, and the Materials Project or the COD lists a sample in its space group.", "No moments survive from a start with parallel spins.", "The band gap is indirect, from a point near k = (0.91, 0, −0.36) to the zone-boundary point k = (0.5, 0.5, 0). The least direct gap lies at a point near k = (0.89, 0, −0.23). Here k is in the reciprocal axes of the conventional cell."]}, "run_times": {"relaxation_and_ground_state": ["The learned potential PET-MAD, first guess at the structure, which DFT may not use (24 atoms): 16 s on 4 vCPUs (AMD EPYC).", "r²SCAN single point (24 atoms, 3×3×3 k-mesh, spin-polarised): 15 s on 4 vCPUs (AMD EPYC).", "r²SCAN single point (24 atoms, 5×5×5 k-mesh): 9 s on 16 vCPUs (AMD EPYC).", "r²SCAN relaxation (24 atoms, 3×3×3 k-mesh, 8 steps): 9 s on 16 vCPUs (AMD EPYC).", "r²SCAN single point with band energies, 3 runs (24 atoms, 3×3×3 k-mesh): from 6 s (bands at 30 k-points) to 18 s (bands at 77 k-points) on 16 vCPUs (AMD EPYC), summing to 35 s.", "Together these used 16 vCPU-minutes."]}}